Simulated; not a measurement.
{"reaction": "[Co(H₂O)₆]²⁺ + C₂H₄NO₂⁻ ⇌ [Co(C₂H₄NO₂)(H₂O)₄]⁺ + 2 H₂O", "what": "Binding of C₂H₄NO₂⁻, to give Co(II) with 1 × glycinate, at a net charge of +1", "ligand": {"name": "glycinate", "as_a_neutral_molecule": "C₂H₅NO₂", "SMILES_without_its_movable_protons,_and_with_its_donors_numbered": "[NH2:1]CC([O-:2])=[O:3]"}, "about": "An equilibrium in water at 25 °C and infinite dilution, of the sort that decides what wet etches, cleans and polishes dissolve and keep in solution. A complex here has one central atom, and is given in its lowest form found, with whatever number of bound waters that has. Ions and ligands are crossed to fill series, so many of these species would really precipitate, polymerise or react further, or form too slowly to be seen, and none of that is considered.", "series": ["Binding of C₂H₄NO₂⁻, to give M(II) with 1 × glycinate, at a net charge of +1", "Binding of L, with a charge of −1, to give Co(II) with 1 × L, at a net charge of +1", "Binding of C₂H₄NO₂⁻, to give Co(II) with n × glycinate, at a net charge of +2 − n"], "method": {"solvent": "There are two models of the water, both inside a continuum. The fuller one gives each solute 12 explicit outer waters, beyond any that are bound to its centre. The other has no outer waters. The continuum has no hydrogen bonds, and hydrates small or highly charged ions too weakly, so without outer waters a reaction that neutralises charge is often too favourable by many powers of ten.", "structures": "The learned potential OrbMol-v2, with a cheap continuum and corrections from DFT, searched the number of bound waters, the donors, the protons' places, the shape and the conformation. The lowest forms were then relaxed in B3LYP-D4 by PySCF, in C-PCM water with SMD's radii, with def2-SVP on H to F, def2-TZVP on heavier atoms (less the main groups' f functions), and diffuse functions on N, chalcogens and halogens. They were ranked by their free energy in ωB97M-V, the main method, less 8 kJ/mol for each bound water, which is our estimate of its gain from outer waters. The lowest was given outer waters, as were any close second and any likely form with one or two more bound waters, which may last only among outer ones. The lowest of those was then taken, by that method and the potential's vibrations, or by DFT's own where those were in doubt. It's used in every method. The model with no outer waters uses the form from which that cluster was begun, which needn't be its own lowest. Except under its clusters, a species is described below as it is with no outer waters.", "outer_waters": "The learned potential searched about 250 arrangements of the outer waters on that form, and B3LYP-D4 relaxed the whole of the likeliest cluster in which the solute keeps its protons and ligands. Its vibrations are from one-sided differences of DFT's forces, less the potential's estimate of their anharmonic error. A solute X has the chemical potential of X(H₂O)₁₂, less that of (H₂O)₁₂ at a twelfth of the liquid's concentration. One minimum so stands for the liquid's many arrangements. Bound waters may come off as it relaxes, which leaves more than 12 outer ones, and those further ones are subtracted at water's own chemical potential. The solute's conformation isn't searched again among the waters, so it may keep an inner hydrogen bond that they would really open. A free ligand, or an ion with only water's ligands, usually has the mean of two or three independent searches. Any CCSD(T) value with outer waters is ωB97M-V's, plus what CCSD(T) changes in the reaction without them, in which each proton is for this counted as H₃O⁺ less H₂O. There is none if a species has another form among the waters.", "free_energies": "All methods share the terms for nuclear motion: a rigid rotor with B3LYP-D4's unscaled harmonic vibrations, from differences of its forces, with Grimme's free-rotor entropy for modes under about 100 cm⁻¹. Small imaginary wavenumbers, which waters' nearly free turns often give, count as real. The terms include the spin's multiplicity and the symmetry number, which for a complex and its clusters is that of its donors on the nearest ideal polyhedron, halved if it's chiral and its ligand isn't. A linear complex has the whole molecule's, if that is larger. Other forms, conformers and orbital degeneracy aren't counted. Solutes are at 1 mol/L, and water is the pure liquid.", "energies": "Final energies are single points by PySCF, in the def2-TZVPD basis with density fitting, in SMD's continuum of water at 25 °C, with SMD18's radii for Br and I and at least 2 Å for each metal. Elements past Kr have def2's scalar-relativistic core potentials, and there is no other relativity, no spin–orbit coupling and no counterpoise correction. The second continuum is C-PCM, with 1.2 times the van der Waals radii (1.32 Å for H, and at least 2.4 Å for metals) and no surface tensions. The values in a vacuum are on the same structures. There most ions with two or more negative charges don't bind their last electrons, which only the basis holds in. Open shells are unrestricted. Several fillings of the centre's open shell were tried where its levels lie close.", "water": "With outer waters, a water molecule's chemical potential is the step from (H₂O)₁₂ to (H₂O)₁₃, by the means of about 16 searches of each. Without them, it's that of one molecule in the continuum, at 55.34 mol/L.", "properties": "Charges, spins and Wiberg's bond orders are of ωB97M-V's orbitals in SMD, in intrinsic atomic orbitals that are built on the free atoms' Hartree–Fock orbitals. The frontier levels are that calculation's too, where the lowest empty one is often a diffuse state, and the dipole is about the centre of mass.", "tests": "Of 464 species that were searched again with twice the starts, 13 came out over 14 kJ/mol lower with outer waters, which is 2.5 powers of ten in a constant, and 13 as much higher. The largest fall was 25 kJ/mol. Of 925 searches of outer waters on ions that had several, 1 ended over 25 kJ/mol above their middle one, or the lower of two. Such a stray is left out, but wouldn't be noticed in a complex with a ligand, which nearly always has only one. In 189 reactions with no outer waters, ωB97M-V/def2-QZVPPD was 2.9 kJ/mol from the main method on average (4.2% of their free energies' mean size). In 189 reactions with no outer waters, ωB97M-V by Psi4 was 0.9 kJ/mol from the main method on average (1.3% of their free energies' mean size).", "runs": "The runs below include those on rival forms, whose warnings needn't apply to the forms that are used."}, "results": [{"model": "with 12 outer waters", "equation": "[Co(H₂O)₆]²⁺ + C₂H₄NO₂⁻ ⇌ [Co(C₂H₄NO₂)(H₂O)₄]⁺ + 2 H₂O", "known_error": "Against 553 binding constants that were measured, or follow from measured constants, ωB97M-V's values with 12 outer waters were 2.5 powers of ten off on average (50% of their mean size), with a mean error of +1.8. The other methods' average misses were: PBE0-D3(BJ) 3.3, r²SCAN-D4 2.9, CCSD(T) 2.5 (on 131). Between like-charged cases that differ only in the ion or the ligand, the 2741 changes were off by 67% of their measured mean size, and 92% of the 1754 of a power of ten or more had the right sign. Within one oxidation state, the 2708 changes were off by 67% of their measured mean size, and 92% of the 1736 of a power of ten or more had the right sign. The check of ωB97M-V, whose marks were 2 powers of ten, 50% and 85%, was missed. For the 172 with a ligand that we class, like this one, as binding by two donors, the mean error was +2.3, with a standard deviation of 1.8. For the 137 with this case's charges, the mean error was +1.3, with a standard deviation of 2.0. For the 52 with this ion, the mean error was +2.8, with a standard deviation of 2.4. For the 20 with this ligand, the mean error was +0.5, with a standard deviation of 1.9.", "scatter": "Independent searches of one solute's outer waters scatter by about 6 kJ/mol, which here is a standard deviation of about 1.3 in the value.", "log₁₀ K of binding": {"ωB97M-V": 6.7, "PBE0-D3(BJ)": 8.0, "r²SCAN-D4": 6.7}, "agreement": "The 3 methods agree in sign, and span 1.3, or 19% of ωB97M-V's value. They share the structures and the model of the water, whose errors aren't in that spread."}, {"model": "with no outer waters", "equation": "[Co(H₂O)₆]²⁺ + C₂H₄NO₂⁻ ⇌ [Co(C₂H₄NO₂)(H₂O)₄]⁺ + 2 H₂O", "known_error": "Against 553 binding constants that were measured, or follow from measured constants, ωB97M-V's values with no outer waters were 9.3 powers of ten off on average (185% of their mean size), with a mean error of +9.3. The other methods' average misses were: PBE0-D3(BJ) 10.0, r²SCAN-D4 10.1, LC-ωPBE-D3(BJ) 10.4, CCSD(T) 9.1 (on 188). Between like-charged cases that differ only in the ion or the ligand, the 2741 changes were off by 121% of their measured mean size, and 93% of the 1754 of a power of ten or more had the right sign. Within one oxidation state, the 2708 changes were off by 120% of their measured mean size, and 93% of the 1736 of a power of ten or more had the right sign. The check of ωB97M-V, whose marks were 2 powers of ten, 50% and 85%, was missed. For the 172 with a ligand that we class, like this one, as binding by two donors, the mean error was +9.8, with a standard deviation of 4.6. For the 137 with this case's charges, the mean error was +7.7, with a standard deviation of 4.2. For the 52 with this ion, the mean error was +7.8, with a standard deviation of 5.1. For the 20 with this ligand, the mean error was +7.0, with a standard deviation of 3.0.", "log₁₀ K of binding": {"ωB97M-V": 13.1, "PBE0-D3(BJ)": 13.8, "r²SCAN-D4": 13.5, "LC-ωPBE-D3(BJ)": 14.7}, "agreement": "The 4 methods agree in sign, and span 1.6, or 12% of ωB97M-V's value. They share the structures and the model of the water, whose errors aren't in that spread.", "in_another_continuum": {"ωB97M-V in C-PCM": 17.4}}], "free_energy's_parts_kJ_per_mol": {"ωB97M-V energy in a vacuum": -825.1, "ωB97M-V SMD solvation": 758.9, "B3LYP-D4 nuclear motion, with spin and symmetry": -8.8, "total with no outer waters": -75.0, "ωB97M-V change to the model with outer waters": 37.0, "total with 12 outer waters": -38.0}, "species": [{"species": "[Co(H₂O)₆]²⁺", "spin": "quartet", "spins_tried": ["quartet"], "ωB97M-V_⟨S²⟩": 3.754, "coordination_number": 6, "shape": "octahedral", "bonds_to_the_centre": [{"donor": "H₂O", "B3LYP-D4_lengths_Å": [2.112, 2.113, 2.113, 2.126, 2.126, 2.126], "ωB97M-V_bond_orders": [0.16, 0.16, 0.16, 0.16, 0.16, 0.16]}], "ωB97M-V_charges_e": {"Co": 1.44, "H₂O, on average": 0.09}, "ωB97M-V_spin_on_the_centre": 2.8, "most_positive_proton": {"on": "O", "ωB97M-V_charge_e": 0.436, "B3LYP-D4_bond_length_Å": 0.971}, "ωB97M-V_levels_eV": {"highest filled": -10.672, "lowest empty": 0.311}, "ωB97M-V_dipole_D": 8.37, "ωB97M-V_SMD_solvation_energy_kJ_per_mol": -928.8, "B3LYP-D4_zero_point_energy_kJ_per_mol": 384.8, "B3LYP-D4_symmetric_stretch_of_the_bonds_to_the_centre_cm⁻¹": 346, "symmetry_number": 24, "searched": {"relaxations by the learned potential": 396, "constitutions ranked by DFT": 13, "forms that DFT began to relax": 12}, "other_forms": [{"form": "[Co(H₂O)₅]²⁺", "spin": "quartet", "shape": "trigonal bipyramidal", "donors": {"H₂O": 5}, "free_energy_above_it_with_no_outer_waters_kJ_per_mol": {"ωB97M-V": 27.5, "PBE0-D3(BJ)": 23.6, "r²SCAN-D4": 29.8, "LC-ωPBE-D3(BJ)": 21.7}}], "its_clusters_with_outer_waters": [{"hydrogen_bonds_given_to_the_outer_waters": 12, "hydrogen_bonds_taken_from_them": 6, "ωB97M-V_charge_on_them_e": 0.52, "B3LYP-D4_bonds_to_the_centre_Å": {"H₂O": [2.138, 2.142, 2.143, 2.153, 2.156, 2.156]}, "ωB97M-V_chemical_potential_less_that_with_no_outer_waters_kJ_per_mol": -12.3}, {"hydrogen_bonds_given_to_the_outer_waters": 12, "hydrogen_bonds_taken_from_them": 3, "ωB97M-V_charge_on_them_e": 0.63, "B3LYP-D4_bonds_to_the_centre_Å": {"H₂O": [2.072, 2.134, 2.137, 2.148, 2.15, 2.172]}, "ωB97M-V_chemical_potential_less_that_with_no_outer_waters_kJ_per_mol": -23.4}, {"hydrogen_bonds_given_to_the_outer_waters": 12, "hydrogen_bonds_taken_from_them": 4, "ωB97M-V_charge_on_them_e": 0.59, "B3LYP-D4_bonds_to_the_centre_Å": {"H₂O": [2.073, 2.13, 2.151, 2.156, 2.162, 2.167]}, "ωB97M-V_chemical_potential_less_that_with_no_outer_waters_kJ_per_mol": -14.9}]}, {"species": "C₂H₄NO₂⁻", "spin": "singlet", "most_positive_proton": {"on": "N", "ωB97M-V_charge_e": 0.298, "B3LYP-D4_bond_length_Å": 1.021}, "ωB97M-V_most_negative_donor's_charge_e": -0.8, "ωB97M-V_levels_eV": {"highest filled": -9.152, "lowest empty": 1.204}, "ωB97M-V_dipole_D": 8.14, "ωB97M-V_SMD_solvation_energy_kJ_per_mol": -314.9, "B3LYP-D4_zero_point_energy_kJ_per_mol": 174.2, "symmetry_number": 1, "searched": {"relaxations by the learned potential": 132, "constitutions ranked by DFT": 1, "forms that DFT began to relax": 1}, "its_clusters_with_outer_waters": [{"hydrogen_bonds_given_to_the_outer_waters": 0, "hydrogen_bonds_taken_from_them": 6, "ωB97M-V_charge_on_them_e": -0.44, "ωB97M-V_chemical_potential_less_that_with_no_outer_waters_kJ_per_mol": -21.5}, {"hydrogen_bonds_given_to_the_outer_waters": 0, "hydrogen_bonds_taken_from_them": 6, "ωB97M-V_charge_on_them_e": -0.46, "ωB97M-V_chemical_potential_less_that_with_no_outer_waters_kJ_per_mol": -17.7}, {"hydrogen_bonds_given_to_the_outer_waters": 0, "hydrogen_bonds_taken_from_them": 5, "ωB97M-V_charge_on_them_e": -0.42, "ωB97M-V_chemical_potential_less_that_with_no_outer_waters_kJ_per_mol": -10.9}]}, {"species": "[Co(C₂H₄NO₂)(H₂O)₄]⁺", "spin": "quartet", "spins_tried": ["quartet"], "ωB97M-V_⟨S²⟩": 3.755, "coordination_number": 6, "shape": "octahedral", "opposite_each_other": ["H₂O and H₂O", "H₂O and amine N of C₂H₄NO₂", "H₂O and carboxyl O of C₂H₄NO₂"], "bonds_to_the_centre": [{"donor": "carboxyl O of C₂H₄NO₂", "B3LYP-D4_lengths_Å": [2.068], "ωB97M-V_bond_orders": [0.2]}, {"donor": "amine N of C₂H₄NO₂", "B3LYP-D4_lengths_Å": [2.127], "ωB97M-V_bond_orders": [0.21]}, {"donor": "H₂O", "B3LYP-D4_lengths_Å": [2.133, 2.152, 2.154, 2.162], "ωB97M-V_bond_orders": [0.15, 0.15, 0.14, 0.14]}], "ωB97M-V_charges_e": {"Co": 1.41, "C₂H₄NO₂": -0.74, "H₂O, on average": 0.08}, "ωB97M-V_spin_on_the_centre": 2.78, "most_positive_proton": {"on": "O", "ωB97M-V_charge_e": 0.434, "B3LYP-D4_bond_length_Å": 0.971}, "ωB97M-V_levels_eV": {"highest filled": -9.597, "lowest empty": 0.492}, "ωB97M-V_dipole_D": 17.6, "ωB97M-V_SMD_solvation_energy_kJ_per_mol": -423.2, "B3LYP-D4_zero_point_energy_kJ_per_mol": 440.0, "symmetry_number": 1, "searched": {"relaxations by the learned potential": 704, "constitutions ranked by DFT": 112, "forms that DFT began to relax": 20}, "other_forms": [{"form": "[Co(C₂H₄NO₂)(H₂O)₃]⁺", "spin": "quartet", "shape": "trigonal bipyramidal", "donors": {"amine N of C₂H₄NO₂": 1, "carboxyl O of C₂H₄NO₂": 1, "H₂O": 3}, "free_energy_above_it_with_no_outer_waters_kJ_per_mol": {"ωB97M-V": 18.1, "PBE0-D3(BJ)": 13.0, "r²SCAN-D4": 17.6, "LC-ωPBE-D3(BJ)": 11.8}}, {"form": "[Co(C₂H₄NO₂)(H₂O)₅]⁺", "spin": "quartet", "shape": "octahedral", "donors": {"carboxyl O of C₂H₄NO₂": 1, "H₂O": 5}, "free_energy_above_it_with_no_outer_waters_kJ_per_mol": {"ωB97M-V": 40.9, "PBE0-D3(BJ)": 40.3, "r²SCAN-D4": 34.5, "LC-ωPBE-D3(BJ)": 48.9}}], "B3LYP-D4_harmonic_wavenumbers_cm⁻¹": "51i 57 66 82 100 112 123 126 134 142 146 149 155 178 219 240 268 293 307 326 370 383 389 400 420 499 522 540 546 575 582 599 721 910 938 1057 1076 1159 1312 1353 1398 1436 1579 1583 1584 1589 1591 1618 3064 3120 3487 3557 3751 3752 3752 3753 3827 3828 3828 3830", "B3LYP-D4_atoms_Å": "Co 0.000 0.000 0.000; N 0.392 -0.763 -1.946; C 0.471 0.374 -2.879; C -0.330 1.582 -2.381; O -0.661 1.590 -1.145; O -0.587 2.499 -3.184; H -0.385 -1.376 -2.202; H 1.237 -1.334 -2.007; H 1.519 0.705 -2.950; H 0.139 0.112 -3.894; O 0.606 -1.736 1.081; O -2.012 -0.763 0.062; O -0.416 0.930 1.898; O 2.003 0.802 0.139; H 1.544 -1.976 1.007; H 0.413 -1.730 2.032; H -2.417 -0.806 0.943; H -2.634 -0.254 -0.483; H -1.144 1.572 1.882; H 0.335 1.406 2.289; H 2.596 0.358 0.766; H 2.514 0.888 -0.683", "its_clusters_with_outer_waters": [{"hydrogen_bonds_given_to_the_outer_waters": 10, "hydrogen_bonds_taken_from_them": 5, "ωB97M-V_charge_on_them_e": 0.24, "B3LYP-D4_bonds_to_the_centre_Å": {"carboxyl O of C₂H₄NO₂": [2.103], "amine N of C₂H₄NO₂": [2.133], "H₂O": [2.136, 2.143, 2.186, 2.201]}, "ωB97M-V_chemical_potential_less_that_with_no_outer_waters_kJ_per_mol": -14.7}], "the_first_cluster's_B3LYP-D4_atoms_Å": "Co 0.000 0.000 0.000; N 0.360 -1.085 -1.801; C 0.721 -0.135 -2.862; C 0.169 1.264 -2.598; O -0.363 1.472 -1.457; O 0.287 2.133 -3.488; H -0.499 -1.578 -2.053; H 1.081 -1.804 -1.707; H 1.815 -0.035 -2.910; H 0.382 -0.463 -3.857; O 0.412 -1.473 1.491; O -2.094 -0.420 0.177; O -0.221 1.531 1.545; O 2.152 0.454 -0.080; H 1.368 -1.728 1.444; H 0.237 -1.098 2.386; H -2.357 -0.811 1.054; H -2.681 0.373 0.056; H -0.817 2.225 1.172; H 0.648 1.995 1.641; H 2.654 -0.303 0.289; H 2.367 1.245 0.459; O 0.949 4.886 0.006; H 1.182 5.799 0.232; H 0.958 4.842 -0.988; O -1.125 -3.736 1.820; H -0.759 -4.298 2.520; H -0.488 -2.989 1.718; O -1.467 3.441 -0.009; H -0.796 4.142 0.128; H -1.065 2.860 -0.702; O -2.764 -1.543 2.559; H -2.352 -2.419 2.404; H -2.105 -1.069 3.111; O 2.158 2.833 1.335; H 2.715 3.158 2.058; H 1.821 3.633 0.856; O -0.614 -0.137 3.648; H -0.262 0.127 4.510; H -0.537 0.649 3.055; O -0.692 -4.376 -0.856; H -0.853 -4.302 0.111; H -1.302 -3.702 -1.236; O -3.681 1.767 -0.101; H -4.329 1.825 0.618; H -3.063 2.514 0.048; O 2.929 -2.080 0.798; H 3.613 -2.503 1.336; H 2.660 -2.740 0.107; O 0.835 4.678 -2.696; H 0.133 5.259 -3.029; H 0.563 3.764 -2.970; O 1.922 -3.670 -1.145; H 2.401 -4.416 -1.535; H 0.979 -3.972 -1.044; O -2.451 -2.381 -1.730; H -2.460 -1.681 -1.034; H -3.373 -2.655 -1.841"}], "run_times": ["a search by a learned potential (OrbMol-v2, with a cheap continuum), with single points by B3LYP-D4 in C-PCM water in PySCF, 6 runs (3 to 25 atoms): 18 to 1,016 s each on 8 vCPUs (AMD EPYC).", "relaxation of the likeliest forms by B3LYP-D4 in C-PCM water, in PySCF, 2 runs (22 atoms): 819 to 1,046 s each on 8 vCPUs (AMD EPYC, Intel Xeon).", "a search by a learned potential (OrbMol-v2, with a cheap continuum), with single points and forces by B3LYP-D4 in C-PCM water in PySCF, 3 runs (22 to 28 atoms): 264 to 1,731 s each on 8 vCPUs (AMD EPYC).", "relaxation of the likeliest forms by B3LYP-D4 in C-PCM water, in PySCF, 2 runs (3 to 9 atoms): 17 to 30 s each on 4 vCPUs (AMD EPYC).", "vibrations by B3LYP-D4 in C-PCM water, in PySCF, 2 runs (3 to 9 atoms): 5 to 64 s each on 4 vCPUs (AMD EPYC, Intel Xeon).", "def2-TZVPD single points in PySCF, in four functionals in SMD water, and in ωB97M-V also in C-PCM and a vacuum, 13 runs (3 to 25 atoms): 11 to 1,306 s each on 4 vCPUs (AMD EPYC, Intel Xeon).", "vibrations by B3LYP-D4 in C-PCM water, in PySCF, 5 runs (16 to 25 atoms): 251 to 783 s each on 16 vCPUs (AMD EPYC, Intel Xeon).", "a search of outer waters by a learned potential (OrbMol-v2, with a cheap continuum), 7 runs (45 to 58 atoms): 724 to 971 s each on 32 vCPUs (AMD EPYC, Intel Xeon).", "relaxation with outer waters by B3LYP-D4 in C-PCM water, in PySCF, 6 runs (45 to 55 atoms): 525 to 1,806 s each on 16 vCPUs (AMD EPYC, Intel Xeon).", "vibrations with outer waters by B3LYP-D4 in C-PCM water, in PySCF, 16 runs (45 to 58 atoms): 1,414 to 2,257 s each on 32 vCPUs (AMD EPYC, Intel Xeon).", "def2-TZVPD single points in PySCF, in three functionals in SMD water, 6 runs (45 to 55 atoms): 602 to 1,709 s each on 16 vCPUs (AMD EPYC).", "relaxation of the likeliest forms by B3LYP-D4 in C-PCM water, in PySCF, 3 runs (25 atoms): 658 to 2,810 s each on 16 vCPUs (AMD EPYC, Intel Xeon).", "relaxation with outer waters by B3LYP-D4 in C-PCM water, in PySCF (58 atoms): 1,588 s on 32 vCPUs (AMD EPYC).", "def2-TZVPD single points in PySCF, in three functionals in SMD water (58 atoms): 1,269 s on 32 vCPUs (AMD EPYC)."]}